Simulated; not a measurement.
{"material": "amorphous Fe₃₉Co₂₅P₂₀B₁₆", "nominal_atomic_percent": {"B": 16.0, "Co": 25.0, "Fe": 39.0, "P": 20.0}, "how_its_cells_were_made": "The learned potential PET-OMat-S 1.0 cooled 4 melts of about 100 atoms (starting temperature 2300 to 2600 K) at 64 to 70 K/ps, with its pressure corrected to DFT's, to 45% of their starting temperature, and then to 300 K in a few ps. VASP, in r²SCAN at one k-point, with collinear spin from a ferromagnetic start, then relaxed each glass's atoms and volume at 0 K. So fast a quench leaves more disorder than a real glass has, and the composition may really crystallise or unmix.", "cell": "Number 2 of 4. One cell's values scatter about the glass's.", "atoms_in_the_cell": {"B": 16, "Co": 26, "Fe": 40, "P": 20}, "structure": {"method": "A learned potential's quench, relaxed in r²SCAN by VASP.", "cubic_cell_side_angstrom": 10.21, "positions_angstrom": {"B": [[7.09, 6.59, 6.02], [4.47, 8.61, 6.02], [2.86, 0.76, 6.48], [4.31, 1.39, 9.12], [9.46, 8.95, 8.22], [7.34, 2.09, 9.3], [0.53, 9.5, 5.14], [3.08, 5.93, 1.38], [5.59, 7.41, 5.24], [10.0, 4.15, 1.11], [8.23, 0.96, 2.8], [4.4, 0.82, 3.78], [8.62, 4.23, 2.19], [4.06, 1.72, 7.37], [2.87, 1.14, 4.66], [6.29, 4.32, 3.7]], "Co": [[3.11, 10.19, 2.55], [8.14, 5.1, 4.17], [6.84, 9.28, 2.02], [8.3, 3.35, 0.36], [8.06, 7.6, 7.64], [9.19, 9.75, 6.4], [8.89, 1.72, 4.64], [4.04, 9.8, 7.74], [4.35, 8.02, 9.5], [2.36, 7.75, 1.23], [0.98, 0.7, 3.64], [2.91, 2.75, 5.97], [7.26, 2.76, 2.7], [8.28, 8.66, 10.06], [4.39, 5.09, 2.96], [2.98, 7.57, 7.29], [0.1, 7.29, 8.97], [9.62, 9.92, 1.76], [8.57, 7.54, 5.24], [3.7, 6.87, 5.0], [0.82, 8.34, 3.41], [4.9, 2.81, 4.07], [6.04, 1.94, 7.81], [5.35, 1.07, 2.05], [6.91, 2.98, 5.47], [5.72, 0.12, 9.83]], "Fe": [[6.57, 4.25, 9.12], [8.77, 7.53, 2.67], [2.22, 1.57, 8.33], [5.74, 2.54, 0.25], [7.95, 0.25, 8.41], [0.69, 3.33, 7.24], [6.65, 4.89, 1.59], [3.09, 2.16, 0.57], [2.46, 2.91, 3.33], [8.89, 5.94, 0.71], [0.76, 7.61, 6.07], [0.93, 1.09, 6.03], [6.37, 6.59, 3.42], [5.65, 5.28, 5.36], [4.46, 4.72, 0.48], [5.45, 7.16, 7.25], [7.85, 0.96, 0.72], [2.59, 9.27, 5.24], [4.8, 0.73, 5.71], [9.84, 2.3, 2.26], [9.03, 9.67, 3.98], [6.54, 6.6, 9.52], [4.1, 3.46, 8.52], [4.85, 7.09, 1.58], [3.56, 5.19, 6.94], [0.12, 4.7, 9.3], [0.37, 9.89, 9.77], [2.06, 5.99, 3.22], [0.28, 2.26, 10.05], [1.83, 4.29, 1.29], [0.19, 4.48, 3.13], [8.52, 3.32, 7.99], [6.59, 0.75, 4.06], [6.59, 9.08, 6.22], [2.52, 5.89, 9.46], [2.97, 10.13, 10.07], [1.37, 4.93, 5.39], [1.36, 9.48, 7.55], [9.42, 5.66, 6.7], [4.93, 8.94, 3.93]], "P": [[5.81, 3.98, 7.08], [6.37, 8.69, 8.61], [8.37, 5.66, 8.71], [2.97, 8.1, 3.31], [7.31, 0.96, 6.26], [7.11, 8.63, 4.08], [1.36, 5.86, 7.5], [10.03, 1.2, 7.95], [2.14, 8.19, 9.27], [8.9, 3.72, 5.71], [3.48, 4.54, 4.8], [1.37, 0.83, 1.42], [4.61, 5.85, 8.79], [4.65, 9.3, 1.23], [0.12, 7.86, 1.04], [0.66, 2.79, 4.67], [10.12, 6.41, 4.24], [7.08, 7.21, 1.28], [2.08, 3.61, 9.35], [4.4, 3.12, 2.0]]}}, "density": {"method": "The volume that VASP's r²SCAN gave after the learned potential's quench.", "known_error": "Against 31 measured amorphous metals it was 3% high on average, and its root-mean-square error in a change was 9%.", "g_per_cm3": 7.11}}